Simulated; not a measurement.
{"formula": "BaCoNbO5", "space_group": "C2/c", "property": "magnetic ordering temperature, exchange couplings and magnons", "method": {"name": "r²SCAN+U (U = 2.3 eV on Co) fit to collinear orders' energies, with a classical Monte Carlo", "program": "The DFT code and UppASD 6.0.2", "known_error": "On oxides and fluorides with a U it was mostly too low, and came within a quarter of the measured ordering temperature for 7 of 9 in our first test but only 1 of 11 in a second, where it gave 0.1 to 2 times the measured one, and it was far too high for a ferromagnetic iodide."}, "notes": ["The couplings are from the energies of collinear orders, with the relaxed crystal held. 19 runs were made, in cells of up to 32 atoms. The k-meshes have 24 to 45 points.", "The magnons are from linear spin-wave theory without anisotropy.", "The Curie–Weiss temperature is much rougher than an ordering temperature, and can have the wrong sign where couplings compete.", "A coupling's neighbours are the number of such pairs that an atom of its first site has, on average.", "With the same couplings, quantum spins S would have mean-field and Curie–Weiss temperatures (S + 1)/S times as large as these classical ones.", "With a U the couplings and magnons may still be too strong. Classical spins order too low, which can hide that in the temperature.", "The remaining notes are on the crystal's structure and ground state.", "In our tests on oxides, the gap in r²SCAN with a U missed measured ones by 0.5 eV on average, and was about as often too wide as too narrow.", "r²SCAN+U can choose the wrong magnetic order, or give one to a crystal that really has none."], "structure": {"cell": {"a": 6.88, "b": 9.598, "c": 7.525, "beta": 111.66}, "sites": [["Ba", "4e", 0, 0.3306, 0.25], ["Co", "4e", 0, 0.6842, 0.25], ["Nb", "4a", 0, 0, 0], ["O", "4e", 0, 0.0559, 0.25], ["O", "8f", 0.0824, 0.1935, 0.5966], ["O", "8f", 0.1987, 0.4377, 0.9127]], "relaxed_in": "r²SCAN+U (U = 2.3 eV on Co)", "starting_structure": "a calculated one from the Alexandria database"}, "values": {"neel_temperature_K": 41, "mean_field_temperature_K": 68, "curie_weiss_temperature_K": -76, "model_keeps_the_order": true, "magnon_bandwidth_meV": 8.7, "fastest_magnon_speed_km_per_s": 4.3, "slowest_magnon_speed_km_per_s": 1.9, "mean_spins_with_what_they_induce_μB": {"Co": 4.0}, "chief_couplings": [{"pair": "Co–Co", "distance_Å": 4.25, "neighbours": 2, "spins": "parallel", "J_meV": -0.14}, {"pair": "Co–Co", "distance_Å": 5.16, "neighbours": 2, "spins": "opposed", "J_meV": -0.3}, {"pair": "Co–Co", "distance_Å": 5.9, "neighbours": 4, "spins": "opposed", "J_meV": -1.34}, {"pair": "Co–Co", "distance_Å": 6.09, "neighbours": 2, "spins": "parallel", "J_meV": -0.11}, {"pair": "Co–Co", "distance_Å": 6.88, "neighbours": 2, "spins": "parallel", "J_meV": -0.05}, {"pair": "Co–Co", "distance_Å": 7.13, "neighbours": 2, "spins": "opposed", "J_meV": -6.25}, {"pair": "Co–Co", "distance_Å": 7.53, "neighbours": 2, "spins": "parallel", "J_meV": -0.13}, {"pair": "Co–Co", "distance_Å": 8.11, "neighbours": 2, "spins": "parallel", "J_meV": -0.11}, {"pair": "Co–Co", "distance_Å": 8.51, "neighbours": 4, "spins": "opposed", "J_meV": -0.02}]}, "ground_state": {"method": "r²SCAN+U", "program": "dft", "energy_above_hull_meV_per_atom": 96, "magnetic_order": "antiferromagnetic"}, "notes_on_the_results": {"notes": ["They are fitted to E = −Σ J e·e over pairs of unit vectors, so a positive J favours parallel spins. There are 9 couplings, out to 8.5 Å, which take in those of longer bonds. The fit has no separate term for one bond within that reach, at 7.41 Å, so its coupling is either missing or taken in by others. The fit misses the energies by 0.02 meV per spin, where those energies span 19 meV per spin.", "All of one atom's couplings add up to: Co +17.5 meV. In such a sum each counts as positive where it favours this order. In the model, parallel spins lie 19 meV per spin above this order, with the structure held.", "In the model this order is stable against every small turn, so no spiral, canting or other order lies lower."]}, "run_times": {"this_property": ["r²SCAN+U single point, 17 runs (32 atoms, 24 k-points, spin-polarised): 15 to 40 s each on 16 vCPUs, summing to 6.3 min.", "r²SCAN+U single point, 2 runs (16 atoms, 45 k-points, spin-polarised): 20 to 29 s each on 4 vCPUs (AMD EPYC).", "UppASD, classical Heisenberg Monte Carlo temperature scan with the model's ground state and spin waves (4 spins and 44 couplings per cell, supercells of some thousands of spins): 20 s on 16 vCPUs (AMD EPYC).", "Together these used 1.8 vCPU-hours."]}}